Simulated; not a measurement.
{"formula": "LaNb4S8", "space_group": "C2/m", "property": "magnetic ground state among collinear orders", "method": {"name": "r²SCAN", "program": "dft", "known_error": "On metals with no moment on V to Ni or in an f shell in our tests, it told rightly whether a magnet has a net moment or is an antiferromagnet in 4 of 7, gave moments to 7 of 18 that have no magnetic order, and made weak magnets' moments several times too large. Its competing phases and elements may have used any of our builds. Put on one zero, their energies agreed within 0.13 meV per atom in nine of ten, but about one magnetic run in fifty ended in another state."}, "notes": ["The moments are spins alone, and a site's is that within a sphere whose radius is about 0.4 of its atom's shortest bond.", "A label such as Nb1 counts that element's sites, in the structure's order."], "caution": "Some of these results are doubtful; see the notes after them.", "values": {"magnetic_order": "antiferromagnetic", "kind_of_order_is_decided_in_this_method": true, "net_moment_μB_per_formula_unit": 0.0, "site_moments_μB": {"Nb1": [0.1, -0.1], "Nb2": [0.15, -0.15], "S3": [0.01, -0.01]}, "list_of_orders": [{"order": "the ground state's order (spins opposed in none of the Nb2–Nb2 pairs at 3.52 Å and 1/5 at 6.88 Å)", "energy_meV_per_magnetic_atom": -3.9}, {"order": "spins opposed in half of the Nb2–Nb2 pairs at 3.52 Å and 2/5 at 6.88 Å", "energy_meV_per_magnetic_atom": -1.1}, {"order": "spins opposed in all of the Nb2–Nb2 pairs at 3.52 Å and 4/5 at 6.88 Å", "energy_meV_per_magnetic_atom": -0.6}, {"order": "parallel spins", "energy_meV_per_magnetic_atom": 0}]}, "structure": {"cell": {"a": 11.881, "b": 6.938, "c": 8.856, "beta": 127.45}, "sites": [["La", "2a", 0, 0, 0], ["Nb", "4h", 0, 0.2961, 0.5], ["Nb", "4i", 0.2805, 0, 0.5112], ["S", "4i", 0.0063, 0, 0.3253], ["S", "4i", 0.4639, 0, 0.2462], ["S", "8j", 0.2344, 0.2511, 0.2834]], "relaxed_in": "r²SCAN", "starting_structure": "a calculated one from the Alexandria database"}, "ground_state": {"method": "r²SCAN", "program": "dft", "energy_above_hull_meV_per_atom": 98}, "notes_on_the_results": {"notes": ["By their coarse meshes of k-points, the list's energies can be several meV off.", "Spins are parallel out to 6.55 Å, and opposed in 1/5 of the Nb2–Nb2 pairs at 6.88 Å and in none of the Nb1–Nb1 pairs at 6.88 Å. Each spin is spread over several atoms or lies between them. The spin density's absolute value adds up to 1.09 μB per formula unit, and the moments within atomic spheres, without their signs, to 0.53. The state that counts as parallel spins has a net moment of 0.83 μB per formula unit, though part of that state's own spin density is opposed, so that its absolute value adds up to 1.16. DFT often gives a metal weak moments that the real one lacks, so this one's may not be real.", "This is the lowest state found from 13 collinear starts. The list's distances and energies, per Nb, are from rougher runs with fewer k-points, on the structure relaxed from parallel spins. With the full k-points, and relaxed only where that promised a gain, this state lies 4.9 meV per Nb below parallel spins. Relaxing this order promised next to no gain, so its structure is the one to which the parallel start relaxed. Most of the moment lies outside the spheres of the atoms that count as magnetic, so these energies aren't couplings between those atoms' spins. The list leaves out the starts that lost their opposed spins, or that were compared only on other k-points, and some higher states.", "The ground state's bands, in r²SCAN, touch or overlap only slightly, and that functional can close a real gap."]}}